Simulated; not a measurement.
{"formula": "BaLaCuS3", "space_group": "Pnma", "property": "effective masses", "method": {"name": "r²SCAN without spin–orbit coupling or phonons, as the bare bands' conductivity masses, averaged over each edge's carriers at 300 K", "program": "The DFT code and BoltzTraP2 26.3.1", "known_error": "In our tests against HSE06 with spin–orbit coupling, r²SCAN's mean masses were 8% off for the electrons of 12 semiconductors and 13% off for the holes of nine, which were mostly too light."}, "notes": ["A carrier's mass is the harmonic mean over directions.", "The distance to the next band is the least at one k-point, among the states within 0.1 eV of the edge.", "The remaining notes are on the crystal's structure and ground state.", "A crystal with this formula and space group has been made, but this one began from another, predicted structure, and needn't have the same arrangement of atoms.", "r²SCAN puts Cu's and Ag's filled d levels too high, so such a compound's gap is typically 0.6 to 1.1 eV too narrow, and can close."], "caution": "The crystal's structure or ground state is in some doubt; see the notes after the results.", "structure": {"cell": {"a": 9.167, "b": 4.178, "c": 15.4}, "sites": [["Ba", "4c", 0.0727, 0.25, 0.1984], ["La", "4c", 0.3016, 0.25, 0.9535], ["Cu", "4c", 0.1349, 0.25, 0.6336], ["S", "4c", 0.192, 0.25, 0.7807], ["S", "4c", 0.3426, 0.25, 0.546], ["S", "4c", 0.492, 0.25, 0.1041]], "relaxed_in": "r²SCAN", "starting_structure": "a calculated one from the Open Quantum Materials Database"}, "values": {"electron_mass_mₑ": 0.67, "electron_masses_by_direction_mₑ": {"along b": 0.45, "along a": 0.74, "along c": 1.1}, "electron_density_of_states_mass_mₑ": 0.7, "effective_density_of_conduction_states_at_300_K_per_cm3": 1.5e+19, "conduction_bottom_at": "Γ", "distance_to_the_next_conduction_band_eV": 0.13, "hole_mass_mₑ": 2.5, "hole_masses_by_direction_mₑ": {"along b": 1.6, "along a": 2.1, "along c": 10}, "hole_density_of_states_mass_mₑ": 2.4, "effective_density_of_valence_states_at_300_K_per_cm3": 9.1e+19, "valence_top_at": "Γ", "distance_to_the_next_valence_band_eV": 0.0}, "ground_state": {"method": "r²SCAN", "program": "dft", "energy_above_hull_meV_per_atom": 26, "magnetic_order": "none"}, "notes_on_the_results": {"notes": ["The remaining notes are on the crystal's structure and ground state.", "The crystal lies 26 meV per atom above another structure of this formula, one from the Materials Project in space group Pnma too but with its atoms arranged differently."]}, "run_times": {"this_property": ["r²SCAN single point with band energies, 6 runs (24 atoms, 16 k-points): from 9 s (bands at 24 k-points) to 82 s (bands at 320 k-points) on 16 vCPUs (Intel Xeon), summing to 4.5 min.", "BoltzTraP2, band interpolation and Boltzmann transport (24 atoms, 12 bands, 312 irreducible k-points): 7 s on 4 vCPUs (Intel Xeon).", "Together these used 73 vCPU-minutes."]}}